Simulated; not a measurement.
{"formula": "CaCoP4O12", "space_group": "C2/c", "property": "electric field gradients and quadrupole couplings", "method": {"name": "r²SCAN+U (U = 2.3 eV on Co)", "program": "dft", "known_error": "In our tests on 74 crystals, none a known magnet or with a U, 83 quadrupole couplings lay typically 10% from the measured ones, but small ones can be far off, and in four salts with nearly degenerate d orbitals Fe's Mössbauer splittings were mostly 1.6 to 3 times too large."}, "notes": ["The gradients are for atoms at rest. Vzz is the tensor's principal value of largest size. A coupling is the size of eQVzz/h, for the isotope's tabulated quadrupole moment Q (Stone, IAEA, INDC(NDS)-0833, 2021). A site's number counts its element's sites in the structure's order.", "The gradients are those of the magnetic state, whose order, uneven filling of the orbitals or slight distortion can give a site a gradient or an asymmetry that the structure's symmetry forbids. Where it makes a site's atoms differ, the largest is given. An NQR line leaves out the hyperfine field of that order, which would split it.", "The remaining notes are on the crystal's structure and ground state.", "In our tests on oxides, the gap in r²SCAN with a U missed measured ones by 0.5 eV on average, and was about as often too wide as too narrow.", "r²SCAN+U can choose the wrong magnetic order, or give one to a crystal that really has none."], "caution": "Some of these results are doubtful; see the notes after them.", "values": {"sites": {"Ca": {"Vzz_1e21_V_per_m2": -1.65, "asymmetry": 0.91, "isotope": "43Ca", "quadrupole_coupling_size_MHz": 1.63, "highest_NQR_line_MHz": 0.318}, "Co": {"Vzz_1e21_V_per_m2": 9.17, "asymmetry": 0.72, "Vzz_axis": "at 49° to its shortest bond (to O)", "isotope": "59Co", "quadrupole_coupling_size_MHz": 93.1, "highest_NQR_line_MHz": 18.9}, "P1": {"Vzz_1e21_V_per_m2": -7.33, "asymmetry": 0.54}, "P2": {"Vzz_1e21_V_per_m2": -6.89, "asymmetry": 0.7}, "O1": {"Vzz_1e21_V_per_m2": 8.07, "asymmetry": 0.12, "isotope": "17O", "quadrupole_coupling_size_MHz": 5.0, "highest_NQR_line_MHz": 1.49}, "O2": {"Vzz_1e21_V_per_m2": 8.76, "asymmetry": 0.34, "isotope": "17O", "quadrupole_coupling_size_MHz": 5.42, "highest_NQR_line_MHz": 1.59}, "O3": {"Vzz_1e21_V_per_m2": 13.4, "asymmetry": 0.41, "isotope": "17O", "quadrupole_coupling_size_MHz": 8.31, "highest_NQR_line_MHz": 2.42}, "O4": {"Vzz_1e21_V_per_m2": 14.2, "asymmetry": 0.24, "isotope": "17O", "quadrupole_coupling_size_MHz": 8.79, "highest_NQR_line_MHz": 2.61}, "O5": {"Vzz_1e21_V_per_m2": 9.23, "asymmetry": 0.32, "isotope": "17O", "quadrupole_coupling_size_MHz": 5.71, "highest_NQR_line_MHz": 1.68}, "O6": {"Vzz_1e21_V_per_m2": 9.89, "asymmetry": 0.1, "isotope": "17O", "quadrupole_coupling_size_MHz": 6.12, "highest_NQR_line_MHz": 1.83}}}, "structure": {"cell": {"a": 12.231, "b": 8.715, "c": 9.918, "beta": 118.65}, "sites": [["Ca", "4e", 0, 0.5499, 0.25], ["Co", "4c", 0.25, 0.25, 0], ["P", "8f", 0.0029, 0.2206, 0.471], ["P", "8f", 0.1916, 0.0025, 0.6965], ["O", "8f", 0.0392, 0.3607, 0.4199], ["O", "8f", 0.0558, 0.2376, 0.9264], ["O", "8f", 0.0868, 0.1191, 0.1761], ["O", "8f", 0.1228, 0.1128, 0.5512], ["O", "8f", 0.2111, 0.4193, 0.8274], ["O", "8f", 0.233, 0.0855, 0.8424]], "relaxed_in": "r²SCAN+U (U = 2.3 eV on Co)", "starting_structure": "a calculated one from the Materials Project"}, "ground_state": {"method": "r²SCAN+U", "program": "dft", "energy_above_hull_meV_per_atom": 0, "magnetic_order": "antiferromagnetic"}, "notes_on_the_results": {"notes": ["By Löwdin's projections, Co's d orbitals hold 7.18 electrons, and dxy + dx²−y² − (dxz + dyz)/2 − dz² is +0.36, with z along the axis of Vzz. These counts move charge from anions to cations, so they compare only between sites with like neighbours, and to about 0.03 electron. A positive imbalance makes Vzz more positive, but uneven p orbitals, which aren't counted, often outweigh it.", "Where the asymmetry is near 1, Vzz's sign and axis say little.", "The remaining notes are on the crystal's structure and ground state.", "The electrons with a U may settle in several states, and this is the lowest that a search found in this cell."]}, "run_times": {"this_property": ["r²SCAN+U single point with electric field gradients (36 atoms, 84 k-points, spin-polarised): 92 s on 16 vCPUs (AMD EPYC).", "r²SCAN+U single point (36 atoms, 84 k-points, spin-polarised): 2.5 min on 16 vCPUs (AMD EPYC).", "Together these used 65 vCPU-minutes."]}}